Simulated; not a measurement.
{"case": "P in place of Si at the interface of Sc₃Si₅(11-20) on Si(001)", "method": "The results below are calculated by density functional theory, and not measured. Each follows the name of its functional. The learned potential PET-MAD relaxed 280 starting structures. From its lowest, undistorted sites and displacements of the best, r²SCAN in our DFT code (PAW, 500 eV, Gaussian smearing of 0.1 eV) relaxed 27 to 0.02 eV/Å on a shifted 3×2 k-mesh, and gave the listed sites' values on 6×4. The slab has a dipole correction. Its two ends are held, at the distance that PET-MAD's relaxation or else the clean cell gave, unless r²SCAN's stress across it was over 0.3 GPa and so reset that. HSE06, also in our DFT code, ran on the whole cell at r²SCAN's structures. Its value is its difference from r²SCAN on 3×2, added to r²SCAN's. Taking that on 2×1 instead moves the energies and shifts that are given by up to 0.13 eV. For 5 of HSE06's sites our DFT code warned that a state with a gap or unpaired electrons might lie lower, which wasn't pursued. Band edges are the bulk crystal's in the same functional, placed in the cell by the potential at its atoms. For the lower density, only each region's lowest site, and any undistorted rival of a distorted one, were relaxed again by r²SCAN in a wider cell, with spin where they had it and values on 3×3. The meshes leave a change of under about 0.03 eV between the densities unresolved. A site has spin only where a moment is given. Nothing has spin–orbit coupling.", "check_against_measurements": "This method failed its check against measurements: r²SCAN missed 14 segregation and partition energies at silicides and germanides by 0.46 eV (root mean square), against 0.28 eV for guessing zero, though nearly all of those rest on one study each and about half weren't at equilibrium. Its shifts at the lowest site missed 22 measured changes in the effective barrier, mostly at unknown densities of dopant, by 0.26 eV, against 0.29 eV for guessing no change, and had the right sign for only 11 of the 15 that were 0.1 eV or more. No measurement tested the segregation energy from the semiconductor's interior, which site is lowest, the barriers themselves, or any value in HSE06 or at the lower density.", "numerical_checks": "In 24 cases at contacts, r²SCAN single points in VASP came within 0.08 eV of our DFT code's for one segregation energy each and any shift, and a finer k-mesh moved those by up to 0.04 eV. A longer search found no lower site for that energy but for a form of Se in Si that only a dense sheet can take. A slab thinner by a fifth moved four dopants' energies at one contact by up to 0.07 eV from the semiconductor's interior and 0.13 eV from the metal's.", "limits": "This is one ordered interface at 0 K, with one dopant atom in each cell. It has no steps, dislocations, vacancies, clusters or second phases, which can dominate a real sample, and nothing tests whether so much of the dopant would dissolve.", "interface": "Calculated figures here are r²SCAN's, unless another method is named. Sc₃Si₅ (AlB₂ type with ordered vacancies, space group P-62m, with a = 6.30 and c = 3.89 Å before straining) is laid with its (11-20) face on Si(001), and its [0 0 0 1] direction along the semiconductor's [1 −1 0]. The semiconductor has r²SCAN's own lattice, and the contact is strained to fit it, by −0.9% along that direction and +5.8% across it. That leaves it under a mean tension of 2.7 GPa, which a relaxed film lacks. That stress lowers a dopant's energy inside the contact by about 0.08 eV for each 5 Å³ that it adds, and does the opposite for one that shrinks the crystal. This orientation was picked because it fits a small cell, and needn't be the one in which a real film grows. The Si ends in a plane of 6 Si, with 1 bond between those atoms. The next plane has 4 Si, and the one over it 6 Sc. The bonds from the semiconductor to the contact, up to 1.2 times the sum of the covalent radii, are 12 Si–Sc of 2.97 to 3.13 Å and 8 Si–Si of 2.37 to 2.38 Å. The slab has 29 Å of the semiconductor under 17 Å of the contact. The contact's far face is held on the strained crystal's sites, and is bare. Hydrogen closes every bond of the semiconductor's far face. The learned potential PET-MAD searched over where each crystal ends and how the two lie, with single atoms of Sc and Si added or removed, and r²SCAN relaxed 10 of its lowest structures. The lowest of those was taken. Short anneals with that potential then found no lower arrangement of the same atoms. The search may have missed a lower structure, and kept only abrupt ones, so any mixing or further reaction of the two crystals is left out. The structure wasn't compared with a measured one.", "definitions": "The segregation energy is that of the cell with P on the lowest site found at the interface, less that with it on the lowest found in one side's interior, both in place of Si. It is negative where the dopant prefers the interface, which reaches from about 3.6 Å under the boundary to 4.2 Å over it. The boundary is the height at which Si, below, meets Sc₃Si₅. The energies in sites count from that lowest site at the interface. Every cell is neutral and has one dopant, so in an interior too the dopants form a sheet. Its carriers can pass to the other side, 1 to 2 nm away, so that reference isn't a bulk crystal's at a set Fermi level. The shift is the doped cell's barrier for electrons less the clean cell's, from the electrostatic potential at the deep atoms of each side, so that it includes any band bending in the first 1 to 2 nm. The barrier for holes changes by as much the other way. A barrier lies between the Fermi level and a band edge of bulk Si, and is negative where the Fermi level is in that band. P was also tried in place of Sc or as an interstitial, with DFT only where the potential put that near the lowest. Sites that replace different atoms are compared at the chemical potentials that the crystals Si and Sc₃Si₅ set.", "warnings": ["Some of these results are doubtful; see the notes after them."], "dopant_density_in_1e14_per_cm2": 1.12, "segregation_energy_eV": {"from the interior of Si": {"r2SCAN": -1.21, "HSE06": -1.4}, "from the interior of Sc₃Si₅": {"r2SCAN": -0.48, "HSE06": -0.61}}, "electron_barrier_shift_eV": {"r2SCAN": 0.06, "HSE06": 0.09}, "lowest_site_at_the_interface": {"relaxed_in": "r2SCAN", "place": "the third atomic layer of Sc₃Si₅", "sort": "in place of Si", "height_over_the_boundary_A": 2.9, "neighbours": "1 Si at 2.40 Å and 6 Sc at 2.75 to 2.79 Å", "replaces_atom": 170, "largest_move_of_another_atom_A": 1.2}, "partition_energy_eV": {"inside Sc₃Si₅ less inside Si": {"r2SCAN": -0.72, "HSE06": -0.79}}, "barriers_eV": {"r2SCAN": {"clean": {"for electrons": 0.06, "for holes": 0.71}, "doped": {"for electrons": 0.12, "for holes": 0.65}}, "HSE06": {"clean": {"for electrons": 0.14, "for holes": 1.01}, "doped": {"for electrons": 0.23, "for holes": 0.92}}}, "at_a_lower_density_in_r2SCAN": {"dopant_density_in_1e14_per_cm2": 0.56, "segregation_energy_eV": {"from the interior of Si": null, "from the interior of Sc₃Si₅": null}, "electron_barrier_shift_eV": null, "neighbours_at_the_interface": "2 Si at 2.34 to 2.39 Å and 6 Sc at 2.74 to 2.79 Å"}, "sites": [{"relaxed_in": "r2SCAN", "place": "the interior of Si", "sort": "in place of Si", "height_over_the_boundary_A": -15.6, "neighbours": "4 Si at 2.35 to 2.36 Å", "replaces_atom": 63, "counts_as_the_interface": false, "energy_eV": {"r2SCAN": 1.21, "HSE06": 1.4}, "raises_the_upper_ends_levels_against_the_lowers_by_eV": {"r2SCAN": 0.15}}, {"relaxed_in": "r2SCAN", "place": "the seventh atomic layer of Si", "sort": "in place of Si", "height_over_the_boundary_A": -8.8, "neighbours": "4 Si at 2.34 to 2.35 Å", "replaces_atom": 68, "counts_as_the_interface": false, "energy_eV": {"r2SCAN": 1.17}}, {"relaxed_in": "r2SCAN", "place": "the third atomic layer of Si", "sort": "in place of Si", "height_over_the_boundary_A": -3.5, "neighbours": "4 Si at 2.32 to 2.34 Å", "replaces_atom": 134, "largest_move_of_another_atom_A": 0.8, "counts_as_the_interface": true, "energy_eV": {"r2SCAN": 0.77, "HSE06": 0.8}, "electron_barrier_shift_eV": {"r2SCAN": -0.11, "HSE06": -0.19}}, {"relaxed_in": "r2SCAN", "place": "the first atomic layer of Si", "sort": "in place of Si", "height_over_the_boundary_A": -0.7, "neighbours": "3 Si at 2.34 to 2.41 Å and 2 Sc at 3.14 to 3.15 Å", "replaces_atom": 129, "largest_move_of_another_atom_A": 0.8, "counts_as_the_interface": true, "energy_eV": {"r2SCAN": 0.4}, "electron_barrier_shift_eV": {"r2SCAN": -0.07}}, {"relaxed_in": "r2SCAN", "place": "the first atomic layer of Sc₃Si₅", "sort": "in place of Si", "height_over_the_boundary_A": 0.7, "neighbours": "2 Si at 2.34 Å and 4 Sc at 2.93 to 2.97 Å", "replaces_atom": 137, "largest_move_of_another_atom_A": 0.9, "counts_as_the_interface": true, "energy_eV": {"r2SCAN": 0.22}, "electron_barrier_shift_eV": {"r2SCAN": 0.07}}, {"relaxed_in": "r2SCAN", "place": "the third atomic layer of Sc₃Si₅", "sort": "in place of Si", "height_over_the_boundary_A": 2.6, "neighbours": "2 Si at 2.33 to 2.37 Å and 6 Sc at 2.75 to 2.81 Å", "replaces_atom": 154, "counts_as_the_interface": true, "energy_eV": {"r2SCAN": 0.19}, "electron_barrier_shift_eV": {"r2SCAN": 0.03}}, {"relaxed_in": "r2SCAN", "place": "the third atomic layer of Sc₃Si₅", "sort": "in place of Si", "height_over_the_boundary_A": 2.7, "neighbours": "2 Si at 2.31 to 2.38 Å and 6 Sc at 2.76 to 2.77 Å", "replaces_atom": 170, "counts_as_the_interface": true, "energy_eV": {"r2SCAN": 0.08, "HSE06": 0.17}, "electron_barrier_shift_eV": {"r2SCAN": 0.02, "HSE06": 0.04}}, {"relaxed_in": "r2SCAN", "place": "the third atomic layer of Sc₃Si₅", "sort": "in place of Si", "height_over_the_boundary_A": 2.9, "neighbours": "1 Si at 2.40 Å and 6 Sc at 2.75 to 2.79 Å", "replaces_atom": 170, "largest_move_of_another_atom_A": 1.2, "counts_as_the_interface": true, "energy_eV": {"r2SCAN": 0.0, "HSE06": 0.0}, "electron_barrier_shift_eV": {"r2SCAN": 0.06, "HSE06": 0.09}}, {"relaxed_in": "r2SCAN", "place": "the interior of Sc₃Si₅", "sort": "in place of Si", "height_over_the_boundary_A": 8.8, "neighbours": "2 Si at 2.37 Å and 6 Sc at 2.77 to 2.93 Å", "replaces_atom": 214, "counts_as_the_interface": false, "energy_eV": {"r2SCAN": 0.48, "HSE06": 0.61}}, {"relaxed_in": "r2SCAN", "place": "the interior of Sc₃Si₅", "sort": "in place of Si", "height_over_the_boundary_A": 8.9, "neighbours": "2 Si at 2.34 to 2.47 Å and 6 Sc at 2.82 to 2.95 Å", "replaces_atom": 185, "largest_move_of_another_atom_A": 0.9, "counts_as_the_interface": false, "energy_eV": {"r2SCAN": 0.56}}], "change_in_an_electrons_potential_energy": {"about": "In r²SCAN, with the dopant on that lowest site: the median over the other atoms in slices of 4 Å, against the deep atoms of Si.", "height_over_the_boundary_A": [-29, -27, -22, -18, -14, -10, -6, -2, 2, 6, 10, 14, 17], "eV": [0.0, 0.0, 0.0, 0.0, 0.0, 0.0, 0.0, 0.01, -0.01, -0.03, -0.03, -0.08, -0.08]}, "why_null": ["For the lower density's energy from Si, the lower density's energy from Sc₃Si₅ and the lower density's shift: the wider cell rearranged away from the dopant."], "structures": {"about": "Cartesian positions in Å, both relaxed in r²SCAN. The doped one has the lowest site at the interface, and began from PET-MAD's relaxed structure. Atoms count from 1.", "cell": [[7.6993, 0.0, 0.0], [0.0, 11.5489, 0.0], [0.0, 0.0, 61.4403]], "boundary_z": 37.01, "held_atoms": [1, 2, 9, 10, 17, 18, 25, 26, 33, 34, 41, 42, 49, 50, 51, 52, 53, 54, 55, 56, 57, 58, 59, 60, 203, 204, 205, 206, 207, 208, 231, 232, 233, 234, 235, 236], "clean": ["Si 1.612 9.623 7.817", "Si 1.960 11.547 9.103", "Si 3.880 7.698 10.462", "Si 3.843 9.622 11.823", "Si 5.769 5.773 13.184", "Si 5.771 7.698 14.546", "Si 7.696 3.849 15.907", "Si 7.696 5.773 17.268", "Si 1.611 1.923 7.817", "Si 1.960 3.848 9.103", "Si 3.880 11.547 10.463", "Si 3.843 1.923 11.823", "Si 5.768 9.623 13.184", "Si 5.771 11.548 14.545", "Si 7.696 7.698 15.907", "Si 7.696 9.623 17.268", "Si 1.612 5.772 7.815", "Si 1.960 7.697 9.101", "Si 3.880 3.848 10.462", "Si 3.844 5.773 11.822", "Si 5.768 1.924 13.184", "Si 5.771 3.849 14.545", "Si 7.696 11.548 15.907", "Si 7.696 1.924 17.268", "Si 5.461 9.623 7.817", "Si 5.809 11.547 9.104", "Si 0.031 7.698 10.462", "Si 7.694 9.623 11.823", "Si 1.919 5.773 13.184", "Si 1.922 7.698 14.546", "Si 3.846 3.849 15.907", "Si 3.847 5.773 17.270", "Si 5.461 1.923 7.818", "Si 5.810 3.848 9.103", "Si 0.031 11.548 10.463", "Si 7.693 1.924 11.823", "Si 1.919 9.623 13.184", "Si 1.922 11.548 14.546", "Si 3.846 7.698 15.908", "Si 3.847 9.623 17.269", "Si 5.461 5.773 7.819", "Si 5.810 7.699 9.102", "Si 0.031 3.848 10.463", "Si 7.693 5.774 11.823", "Si 1.919 1.924 13.184", "Si 1.922 3.849 14.545", "Si 3.846 11.548 15.908", "Si 3.847 1.924 17.270", "H 0.139 9.620 7.616", "H 2.179 9.625 6.444", "H 0.138 1.923 7.613", "H 2.178 1.923 6.444", "H 0.140 5.771 7.607", "H 2.183 5.771 6.444", "H 6.030 9.625 6.444", "H 3.989 9.624 7.611", "H 3.988 1.925 7.616", "H 6.027 1.922 6.444", "H 6.025 5.771 6.445", "H 3.988 5.775 7.619", "Si 1.921 1.924 18.631", "Si 1.921 3.849 19.993", "Si 3.847 11.548 21.353", "Si 3.847 1.924 22.714", "Si 5.771 9.623 24.077", "Si 5.768 11.547 25.440", "Si 7.697 7.697 26.792", "Si 7.697 9.624 28.146", "Si 1.915 5.775 29.522", "Si 1.898 7.696 30.891", "Si 3.847 3.857 32.232", "Si 1.921 5.773 18.631", "Si 1.922 7.698 19.992", "Si 3.847 3.849 21.352", "Si 3.847 5.773 22.714", "Si 5.769 1.923 24.079", "Si 5.769 3.849 25.440", "Si 7.697 0.002 26.793", "Si 7.697 1.924 28.158", "Si 1.897 9.624 29.532", "Si 1.901 0.002 30.892", "Si 3.847 7.711 32.206", "Si 1.921 9.623 18.631", "Si 1.921 11.548 19.992", "Si 3.847 7.698 21.353", "Si 3.847 9.624 22.714", "Si 5.769 5.774 24.079", "Si 5.767 7.700 25.440", "Si 7.697 3.848 26.797", "Si 7.697 5.775 28.154", "Si 1.920 1.922 29.522", "Si 1.921 3.849 30.879", "Si 3.847 11.531 32.213", "Si 5.772 1.924 18.631", "Si 5.773 3.849 19.993", "Si 7.697 11.548 21.355", "Si 7.697 1.923 22.720", "Si 1.924 9.623 24.077", "Si 1.926 11.547 25.440", "Si 3.847 7.705 26.812", "Si 3.847 9.624 28.191", "Si 5.779 5.775 29.522", "Si 5.795 7.696 30.891", "Si 7.696 3.840 32.241", "Si 5.772 5.773 18.631", "Si 5.772 7.698 19.992", "Si 7.697 3.849 21.358", "Si 7.697 5.775 22.720", "Si 1.926 1.923 24.079", "Si 1.925 3.849 25.440", "Si 3.847 11.541 26.810", "Si 3.847 1.920 28.165", "Si 5.797 9.624 29.532", "Si 5.793 0.002 30.892", "Si 7.696 7.661 32.301", "Si 5.772 9.623 18.631", "Si 5.772 11.548 19.992", "Si 7.697 7.698 21.355", "Si 7.697 9.623 22.717", "Si 1.925 5.774 24.079", "Si 1.927 7.700 25.440", "Si 3.847 3.849 26.807", "Si 3.847 5.777 28.168", "Si 5.774 1.922 29.522", "Si 5.773 3.849 30.879", "Si 7.696 0.042 32.299", "Si 3.846 5.809 33.565", "Si 5.703 2.028 34.978", "Si 5.066 3.852 36.390", "Si 7.696 0.201 37.576", "Si 3.847 9.616 33.587", "Si 5.723 5.667 34.976", "Si 5.811 7.656 36.257", "Si 3.846 1.902 33.548", "Si 5.766 9.623 34.952", "Si 5.719 0.039 36.260", "Si 7.696 7.516 37.722", "Si 7.696 5.704 33.667", "Si 1.990 2.028 34.978", "Si 2.627 3.852 36.390", "Si 3.846 0.170 37.734", "Si 7.696 9.631 33.609", "Si 1.970 5.667 34.976", "Si 1.881 7.657 36.257", "Si 7.696 1.983 33.689", "Si 1.927 9.623 34.952", "Si 1.974 0.039 36.260", "Si 3.846 7.515 37.580", "Sc 5.730 5.645 38.665", "Sc 5.792 2.062 38.659", "Sc 5.774 9.625 38.505", "Si 7.696 8.463 40.031", "Si 7.696 11.102 39.849", "Si 7.696 3.878 39.493", "Si 7.696 1.880 40.725", "Si 7.696 5.928 40.666", "Sc 5.781 0.092 41.779", "Sc 5.760 7.609 41.782", "Sc 5.772 3.851 41.670", "Si 7.696 2.369 43.061", "Si 7.696 5.395 43.002", "Si 7.696 9.623 42.428", "Si 7.696 7.673 43.831", "Si 7.696 0.046 43.830", "Sc 1.963 5.645 38.665", "Sc 1.901 2.062 38.659", "Sc 1.918 9.625 38.506", "Si 3.846 8.142 39.850", "Si 3.846 10.765 40.042", "Si 3.846 3.824 39.543", "Si 3.846 1.756 40.666", "Si 3.846 5.828 40.740", "Sc 1.912 0.092 41.779", "Sc 1.932 7.609 41.782", "Sc 1.921 3.851 41.670", "Si 3.846 2.286 42.998", "Si 3.846 5.348 43.068", "Si 3.846 9.626 42.438", "Si 3.846 7.661 43.840", "Si 3.846 0.022 43.839", "Sc 5.782 5.914 44.964", "Sc 5.764 1.788 44.961", "Sc 5.775 9.625 44.739", "Si 7.696 8.082 46.165", "Si 7.696 11.174 46.166", "Si 7.696 3.846 45.509", "Si 7.696 1.919 46.977", "Si 7.696 5.784 46.978", "Sc 5.770 0.152 48.126", "Sc 5.772 7.549 48.126", "Sc 5.769 3.851 47.872", "Si 7.696 2.297 49.312", "Si 7.696 5.402 49.315", "Si 7.696 9.626 48.685", "Si 7.696 7.701 50.164", "Si 7.696 -0.001 50.164", "Sc 5.771 5.949 51.251", "Sc 5.772 1.751 51.251", "Sc 5.772 9.624 51.050", "Si 7.696 8.220 52.550", "Si 7.696 11.029 52.549", "Si 7.696 3.850 51.865", "Si 7.696 1.890 53.252", "Si 7.696 5.809 53.252", "Sc 5.771 0.134 54.376", "Sc 5.771 7.565 54.376", "Sc 5.771 3.849 54.126", "Si 7.696 9.624 54.940", "Sc 1.911 5.914 44.963", "Sc 1.928 1.788 44.961", "Sc 1.917 9.625 44.739", "Si 3.846 8.094 46.174", "Si 3.846 11.153 46.172", "Si 3.846 3.856 45.514", "Si 3.846 1.911 46.975", "Si 3.846 5.789 46.975", "Sc 1.922 0.152 48.126", "Sc 1.920 7.549 48.126", "Sc 1.924 3.851 47.872", "Si 3.846 2.293 49.312", "Si 3.847 5.407 49.311", "Si 3.846 9.624 48.685", "Si 3.846 7.702 50.164", "Si 3.846 -0.002 50.165", "Sc 1.922 5.949 51.251", "Sc 1.921 1.751 51.251", "Sc 1.921 9.624 51.050", "Si 3.847 8.220 52.549", "Si 3.847 11.027 52.550", "Si 3.847 3.849 51.864", "Si 3.846 1.890 53.252", "Si 3.846 5.809 53.252", "Sc 1.922 0.134 54.376", "Sc 1.922 7.565 54.376", "Sc 1.922 3.849 54.126", "Si 3.846 9.624 54.940"], "doped": ["Si 1.612 9.623 7.765", "Si 1.960 11.547 9.051", "Si 3.880 7.699 10.409", "Si 3.843 9.624 11.769", "Si 5.768 5.776 13.129", "Si 5.770 7.701 14.490", "Si 7.695 3.853 15.850", "Si 7.695 5.778 17.211", "Si 1.611 1.923 7.765", "Si 1.960 3.848 9.051", "Si 3.880 11.549 10.410", "Si 3.843 1.925 11.769", "Si 5.768 9.625 13.129", "Si 5.770 11.551 14.490", "Si 7.695 7.702 15.850", "Si 7.695 9.628 17.211", "Si 1.612 5.772 7.763", "Si 1.960 7.697 9.049", "Si 3.881 3.850 10.410", "Si 3.844 5.775 11.768", "Si 5.768 1.926 13.129", "Si 5.771 3.852 14.490", "Si 7.695 11.552 15.850", "Si 7.695 1.929 17.211", "Si 5.461 9.623 7.765", "Si 5.809 11.547 9.052", "Si 0.031 7.700 10.409", "Si 7.693 9.625 11.769", "Si 1.919 5.776 13.129", "Si 1.921 7.701 14.490", "Si 3.846 3.853 15.851", "Si 3.846 5.778 17.212", "Si 5.461 1.923 7.766", "Si 5.810 3.848 9.051", "Si 0.031 11.549 10.410", "Si 7.693 1.925 11.769", "Si 1.919 9.626 13.130", "Si 1.921 11.551 14.490", "Si 3.846 7.702 15.851", "Si 3.846 9.628 17.212", "Si 5.461 5.773 7.767", "Si 5.810 7.699 9.050", "Si 0.031 3.850 10.410", "Si 7.693 5.776 11.769", "Si 1.919 1.926 13.129", "Si 1.921 3.852 14.490", "Si 3.846 11.552 15.851", "Si 3.846 1.929 17.212", "H 0.139 9.620 7.564", "H 2.179 9.625 6.392", "H 0.138 1.923 7.561", "H 2.178 1.923 6.392", "H 0.140 5.771 7.555", "H 2.183 5.771 6.392", "H 6.030 9.625 6.392", "H 3.989 9.624 7.559", "H 3.988 1.925 7.564", "H 6.027 1.922 6.392", "H 6.025 5.771 6.393", "H 3.988 5.775 7.567", "Si 1.920 1.930 18.572", "Si 1.920 3.855 19.934", "Si 3.846 11.556 21.293", "Si 3.846 1.932 22.652", "Si 5.770 9.632 24.015", "Si 5.768 11.556 25.377", "Si 7.696 7.709 26.732", "Si 7.696 9.637 28.085", "Si 1.917 5.786 29.455", "Si 1.900 7.707 30.821", "Si 3.846 3.867 32.175", "Si 1.920 5.779 18.572", "Si 1.921 7.705 19.933", "Si 3.846 3.857 21.293", "Si 3.846 5.782 22.654", "Si 5.768 1.932 24.016", "Si 5.769 3.859 25.376", "Si 7.696 0.013 26.731", "Si 7.696 1.935 28.094", "Si 1.898 9.639 29.469", "Si 1.904 0.021 30.828", "Si 3.846 7.724 32.139", "Si 1.920 9.629 18.572", "Si 1.920 11.555 19.933", "Si 3.846 7.706 21.293", "Si 3.846 9.631 22.653", "Si 5.768 5.784 24.017", "Si 5.767 7.711 25.378", "Si 7.696 3.859 26.733", "Si 7.696 5.784 28.092", "Si 1.921 1.935 29.454", "Si 1.925 3.860 30.812", "Si 3.846 11.553 32.156", "Si 5.771 1.930 18.572", "Si 5.772 3.855 19.934", "Si 7.695 11.556 21.295", "Si 7.695 1.931 22.658", "Si 1.922 9.632 24.015", "Si 1.924 11.556 25.377", "Si 3.846 7.717 26.748", "Si 3.846 9.636 28.126", "Si 5.774 5.786 29.455", "Si 5.792 7.707 30.821", "Si 7.696 3.852 32.163", "Si 5.771 5.779 18.572", "Si 5.771 7.705 19.933", "Si 7.695 3.857 21.298", "Si 7.695 5.784 22.658", "Si 1.924 1.932 24.016", "Si 1.923 3.859 25.376", "Si 3.846 11.551 26.744", "Si 3.846 1.932 28.095", "Si 5.793 9.639 29.469", "Si 5.788 0.021 30.828", "Si 7.696 7.671 32.224", "Si 5.771 9.629 18.572", "Si 5.771 11.555 19.933", "Si 7.695 7.706 21.294", "Si 7.695 9.631 22.655", "Si 1.923 5.784 24.017", "Si 1.925 7.711 25.378", "Si 3.846 3.860 26.739", "Si 3.846 5.787 28.099", "Si 5.770 1.935 29.454", "Si 5.767 3.860 30.812", "Si 7.696 0.066 32.227", "Si 3.846 5.823 33.500", "Si 5.714 2.053 34.928", "Si 5.065 3.888 36.337", "Si 7.696 0.198 37.548", "Si 3.846 9.629 33.520", "Si 5.729 5.688 34.904", "Si 5.856 7.676 36.184", "Si 3.846 1.918 33.506", "Si 5.776 9.643 34.872", "Si 5.757 0.053 36.190", "Si 7.696 7.445 37.674", "Si 7.696 5.713 33.588", "Si 1.978 2.053 34.928", "Si 2.628 3.888 36.337", "Si 3.846 0.065 37.592", "Si 7.696 9.646 33.518", "Si 1.963 5.687 34.904", "Si 1.837 7.676 36.184", "Si 7.696 2.008 33.621", "Si 1.917 9.643 34.872", "Si 1.935 0.053 36.190", "Si 3.846 7.479 37.406", "Sc 5.615 5.566 38.736", "Sc 5.779 2.109 38.602", "Sc 5.684 9.605 38.514", "Si 7.697 8.426 39.901", "Si 7.697 11.023 39.787", "Si 7.697 3.881 39.409", "Si 7.697 1.861 40.669", "Si 7.697 5.902 40.605", "Sc 5.782 0.042 41.728", "Sc 5.784 7.668 41.711", "Sc 5.831 3.820 41.684", "Si 7.696 2.316 43.046", "Si 7.696 5.462 42.950", "Si 7.697 9.631 42.477", "Si 7.696 7.675 43.852", "Si 7.697 0.062 43.864", "Sc 2.079 5.566 38.736", "Sc 1.914 2.108 38.602", "Sc 2.010 9.605 38.514", "Si 3.847 7.597 39.680", "Si 3.847 9.849 40.509", "P 3.847 3.739 39.775", "Si 3.847 0.749 39.906", "Si 3.847 5.709 41.146", "Sc 1.912 0.042 41.728", "Sc 1.910 7.668 41.710", "Sc 1.862 3.820 41.684", "Si 3.847 1.943 42.518", "Si 3.847 4.168 43.550", "Si 3.847 9.561 42.778", "Si 3.847 7.374 43.705", "Si 3.847 0.043 43.915", "Sc 5.759 5.827 44.919", "Sc 5.693 1.900 44.874", "Sc 5.801 9.611 44.771", "Si 7.696 8.099 46.184", "Si 7.696 11.124 46.194", "Si 7.697 3.823 45.492", "Si 7.696 1.891 46.932", "Si 7.696 5.785 46.953", "Sc 5.785 0.124 48.123", "Sc 5.766 7.565 48.105", "Sc 5.785 3.836 47.901", "Si 7.696 2.245 49.280", "Si 7.696 5.430 49.298", "Si 7.696 9.617 48.675", "Si 7.696 7.704 50.157", "Si 7.696 -0.017 50.171", "Sc 5.775 5.949 51.249", "Sc 5.774 1.748 51.248", "Sc 5.771 9.621 51.052", "Si 7.696 8.206 52.541", "Si 7.696 11.018 52.558", "Si 7.696 3.850 51.866", "Si 7.696 1.890 53.252", "Si 7.696 5.809 53.252", "Sc 5.771 0.134 54.376", "Sc 5.771 7.565 54.376", "Sc 5.771 3.849 54.126", "Si 7.696 9.624 54.940", "Sc 1.934 5.827 44.918", "Sc 2.001 1.900 44.874", "Sc 1.893 9.611 44.771", "Si 3.847 8.054 46.073", "Si 3.847 11.004 46.244", "Si 3.847 3.834 45.852", "Si 3.847 1.792 46.986", "Si 3.847 5.850 47.001", "Sc 1.909 0.124 48.123", "Sc 1.927 7.565 48.105", "Sc 1.908 3.836 47.900", "Si 3.847 2.283 49.308", "Si 3.847 5.401 49.318", "Si 3.847 9.623 48.682", "Si 3.847 7.696 50.158", "Si 3.847 -0.007 50.162", "Sc 1.919 5.948 51.249", "Sc 1.919 1.748 51.248", "Sc 1.922 9.621 51.052", "Si 3.847 8.217 52.546", "Si 3.847 11.027 52.547", "Si 3.847 3.847 51.861", "Si 3.847 1.890 53.252", "Si 3.847 5.809 53.252", "Sc 1.922 0.134 54.376", "Sc 1.922 7.565 54.376", "Sc 1.922 3.849 54.126", "Si 3.847 9.624 54.940"]}, "notes_on_the_results": {"warnings": ["On some of the other sites r²SCAN's Fermi level reaches a band edge, which limits their shifts.", "At the interface, the lowest site is a distorted one only at the higher density, and the lower density's values take an undistorted one.", "2 of the relaxed structures had rearranged the cell in a way that also lowers the clean one, and were set aside. So the clean structure isn't the lowest of its composition."]}, "run_times": ["r²SCAN relaxation in our DFT code, 40 runs (236 to 237 atoms): 302 to 1,287 s each on 16 vCPUs (AMD EPYC).", "search of the dopant's sites with the learned potential PET-MAD (236 atoms): 891 s on 16 vCPUs (Intel Xeon).", "r²SCAN single point in our DFT code, 17 runs (2 to 236 atoms): 3 to 722 s each on 16 vCPUs (AMD EPYC).", "r²SCAN single point in our DFT code, 14 runs (236 to 472 atoms): 354 to 1,693 s each on 32 vCPUs (AMD EPYC).", "HSE06 single point in our DFT code, 11 runs (236 atoms): 117 to 428 s each on 32 vCPUs (AMD EPYC).", "HSE06 single point in our DFT code (236 atoms): 242 s on 16 vCPUs (AMD EPYC).", "r²SCAN relaxation in our DFT code, 6 runs (472 atoms): 457 to 1,243 s each on 32 vCPUs (AMD EPYC).", "run in our DFT code that needed a larger machine (472 atoms): 629 s on 32 vCPUs (AMD EPYC).", "r²SCAN single point in our DFT code (472 atoms): 470 s on 60 vCPUs (AMD EPYC).", "r²SCAN band edges of a bulk crystal in our DFT code, 2 runs (2 atoms): 5 s each on 16 vCPUs (AMD EPYC).", "HSE06 band edges of a bulk crystal in our DFT code (2 atoms): 7 s on 16 vCPUs (AMD EPYC)."]}